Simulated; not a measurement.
{"formula": "Sr3Sn2As4", "space_group": "C2/c", "property": "Bader charges", "method": {"name": "r²SCAN+rVV10, with Bader's analysis of the density", "program": "our DFT code", "known_error": "In our tests on over 100 crystals, our DFT code's and VASP's mean charges of an element differed by 0.01 e in the median, and by about 0.3 e at most, in perchlorates, where our DFT code's match a calculation with all the electrons."}, "notes": ["Sites are numbered by element in the order of the structure's list, and are given only where an element's atoms differ by 0.05 e or more.", "A Bader charge is not an oxidation state: in a salt it's usually smaller, and in an alloy it also counts how the atoms share the space.", "Our own script averages the atoms' charges, and gives any maximum of the density on a bond between two like atoms of a non-metal or metalloid to those atoms.", "The values leave out spin–orbit coupling."], "caution": "The crystal's structure or ground state is in some doubt; see the notes after the results.", "values": {"mean_charges_e": {"Sr": 1.46, "Sn": 0.41, "As": -1.3}, "charges_of_unlike_sites_e": {"As1": -1.48, "As2": -1.12}, "mean_basin_volumes_Å3": {"Sr": 20.9, "Sn": 26.6, "As": 39.3}}, "structure": {"cell": {"a": 15.639, "b": 8.473, "c": 8.254, "beta": 92.89}, "sites": [["Sr", "4e", 0, 0.0079, 0.25], ["Sr", "8f", 0.123, 0.4208, 0.8543], ["Sn", "8f", 0.184, 0.1362, 0.5168], ["As", "8f", 0.0386, 0.2745, 0.5055], ["As", "8f", 0.2284, 0.1014, 0.8341]], "relaxed_in": "r²SCAN+rVV10", "starting_structure": "a calculated one from the Alexandria database"}, "ground_state": {"method": "r²SCAN+rVV10", "program": "our DFT code", "energy_above_hull_meV_per_atom": 112, "magnetic_order": "none"}, "notes_on_the_results": {"notes": ["The remaining notes are on the crystal's structure and ground state.", "The crystal lies 112 meV per atom above another structure of this formula, one from the Materials Project in space group P2_1/c.", "In r²SCAN+rVV10, a gap as narrow as this crystal's is often half the real one, or less."]}, "run_times": {"this_property": ["Our DFT code, r²SCAN+rVV10 single point with Bader charges (18 atoms, 80 k-points): 35 s on 16 vCPUs (Intel Xeon)."]}}